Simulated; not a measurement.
{"formula": "Y2Rh12Sb7", "space_group": "P-3", "property": "Mössbauer parameters", "of": {"nucleus": "121Sb"}, "method": {"name": "r²SCAN", "program": "dft", "known_error": "In our tests its isomer shifts missed 16 measured ones by 0.5 mm/s on average, and its quadrupole couplings missed 83 measured ones of various elements, three of them Sb's, by 10% in the median."}, "notes": ["The parameters are for atoms at rest. Velocities are for the γ ray of 37.13 keV. The coupling is eQVzz, for the ground level's tabulated quadrupole moment Q of −543 mb (Stone, IAEA, INDC(NDS)-0833, 2021). A site's number counts its element's sites in the structure's order.", "The isomer shift is against InSb, from the density at the nucleus by a straight line that is fitted to the measured shifts of 16 sites. In our tests that line put InSb itself at +0.47 mm/s, and not at zero. How well it ranks similar crystals hasn't been tested.", "Spin–orbit coupling is left out, which can move the gradients at and beside Sb. In our tests it moved some heavy elements' by next to nothing, and Bi's in Bi₂Se₃ by over half.", "Where the asymmetry is near 1, the signs and Vzz's axis say little."], "values": {"sites": {"Sb1": {"isomer_shift_mm_per_s": 1.08, "quadrupole_coupling_mm_per_s": -11.21, "Vzz_1e21_V_per_m2": 25.6, "asymmetry": 0, "Vzz_axis": "along c"}, "Sb2": {"isomer_shift_mm_per_s": 2.89, "quadrupole_coupling_mm_per_s": 2.14, "Vzz_1e21_V_per_m2": -4.88, "asymmetry": 0.81, "Vzz_axis": "at 12° to its shortest bond (to Rh)"}}, "mean_isomer_shift_mm_per_s": 2.63}, "structure": {"cell": {"a": 10.446, "c": 4.043}, "sites": [["Y", "2d", "1/3", "2/3", 0.2564], ["Rh", "6g", 0.065, 0.444, 0.7495], ["Rh", "6g", 0.1185, 0.2644, 0.2564], ["Sb", "1a", 0, 0, 0], ["Sb", "6g", 0.1143, 0.7093, 0.7534]], "relaxed_in": "r²SCAN", "starting_structure": "a guess, made by putting other elements into a known structure and scaling its cell"}, "ground_state": {"method": "r²SCAN", "program": "dft", "energy_above_hull_meV_per_atom": 0, "magnetic_order": "none"}, "notes_on_the_results": {"notes": ["By Löwdin's projections, Sb1's valence shell holds 1.57 s and 3.20 p electrons, of which the p orbital along the axis of Vzz holds 0.97 electrons, and the two across it 1.11 each on average; Sb2's valence shell holds 1.46 s and 3.37 p electrons, of which the p orbital along the axis of Vzz holds 1.13 electrons, and the two across it 1.12 each on average. These counts move charge from anions to cations, so they compare only between sites with like neighbours, and to about 0.03 electron. In our tests an imbalance of under 0.2 electron followed the gradient poorly. In a few test crystals an s electron was worth about −19 mm/s of shift, and a p electron +1."]}, "run_times": {"this_property": ["r²SCAN single point with electric field gradients, 2 runs (21 atoms): 25 s (300 k-points) and 57 s (468 k-points) on 16 vCPUs (Intel Xeon).", "r²SCAN single point (21 atoms, 300 k-points): 66 s on 16 vCPUs (Intel Xeon).", "Together these used 39 vCPU-minutes."]}}